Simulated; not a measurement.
{"formula": "YIr2GaSi", "space_group": "P4/nmm", "property": "relaxed structure and formation energy", "method": {"name": "r²SCAN", "program": "our DFT code", "known_error": "On alloys and other crystals with few anions or none in our tests, it missed measured formation enthalpies by 0.05 eV per atom and volumes by 1.5% on average. Its competing phases and elements may have used any of our builds. Put on one zero, their energies agreed within 0.13 meV per atom in nine of ten, but about one magnetic run in fifty ended in another state."}, "notes": ["A learned potential took the relaxation's first steps, and DFT finished it. No distortion of lower symmetry was looked for, except any that an order of spins or orbitals brings, so the crystal may be unstable against one.", "The values with spin–orbit coupling rest on a further run, with no atom moved. All the others leave it out. In our tests on six compounds, our DFT code and VASP differed by 0.01 eV per atom on average in the coupling's effect on the formation energy.", "The hull is built from a list of measured and predicted phases of these elements, in the same method. Most of those were relaxed by a learned potential and then loosely by DFT, which in a few left the potential's cell as it was.", "In our tests the cohesive energies of 22 transition metals missed by 0.4 eV per atom on average, and a compound carries its elements' errors in proportion.", "The states at the Fermi level are averaged over about 0.1 eV.", "A label such as Ir1 counts that element's sites, in the structure's order.", "The formation energy is relative to hcp Y (ferromagnetic in r²SCAN, unlike the real metal; the moments lower that metal by about 40 meV per Y atom), fcc Ir, α-Ga and diamond Si.", "Our list of phases has no other structure of this formula, so none was compared."], "values": {"formation_energy_eV_per_atom": -1.043, "energy_above_hull_meV_per_atom": 0, "cohesive_energy_eV_per_atom": 6.22, "band_gap_eV": 0.0, "states_at_fermi_level_per_eV_per_atom": 0.54, "unenhanced_sommerfeld_coefficient_mJ_per_K2_per_mol_of_atoms": 1.27, "density_g_per_cm3": 11.09, "volume_Å3_per_atom": 17.11, "magnetic_order": "none", "formation_energy_with_spin_orbit_eV_per_atom": -1.028, "band_gap_with_spin_orbit_eV": 0.0, "states_at_fermi_level_with_spin_orbit_per_eV_per_atom": 0.53, "dimensions_of_bonding": 3, "is_polar": false, "nearest_neighbours_Å": {"Ir–Si": 2.34, "Ir–Ga": 2.54, "Y–Ir": 3.09}, "neighbours": {"Y": "8 Ir (4 at 3.09 and 4 at 3.25 Å), 4 Si at 3.15 Å and 4 Ga at 3.31 Å", "Ir1": "4 Si at 2.41 Å, 4 Ir at 2.89 Å and 4 Y at 3.25 Å", "Ir2": "1 Si at 2.34 Å, 4 Ga at 2.54 Å and 4 Y at 3.09 Å", "Ga": "4 Ir at 2.54 Å, 4 Ga at 2.89 Å and 4 Y at 3.31 Å [distorted cuboctahedron]", "Si": "5 Ir (1 at 2.34 and 4 at 2.41 Å) and 4 Y at 3.15 Å"}, "shortest_distances_of_other_pairs_Å": {"Si–Si": 3.86}, "lowest_mixture_of_other_formulas": [{"formula": "Y2Ir3Ga5", "space_group": "Ibam", "share_of_atoms": 0.4, "formation_energy_eV_per_atom": -0.843, "structure_is_from": "Alexandria"}, {"formula": "YIr2Si2", "space_group": "I4/mmm", "share_of_atoms": 0.244, "formation_energy_eV_per_atom": -1.175, "structure_is_from": "the Materials Project"}, {"formula": "YIr2Si", "space_group": "I4_1/amd", "share_of_atoms": 0.196, "formation_energy_eV_per_atom": -1.115, "structure_is_by_analogy": true}, {"formula": "Y5Ir19Si12", "space_group": "P-62m", "share_of_atoms": 0.16, "formation_energy_eV_per_atom": -1.039, "structure_is_by_analogy": true}], "energy_above_that_mixture_meV_per_atom": -34}, "structure": {"origin_choice": 2, "cell": {"a": 4.087, "c": 10.244}, "sites": [["Y", "2c", 0.25, 0.25, 0.2462], ["Ir", "2a", 0.75, 0.25, 0], ["Ir", "2c", 0.25, 0.25, 0.6467], ["Ga", "2b", 0.75, 0.25, 0.5], ["Si", "2c", 0.25, 0.25, 0.8754]], "relaxed_in": "r²SCAN", "before_relaxation": {"source": "a calculated one, made by putting other elements into a structure from the Materials Project or the Crystallography Open Database and relaxing it with the learned potential PET-OMat", "space_group": "P4/nmm", "origin_choice": 2, "cell": {"a": 4.115, "c": 10.293}, "sites": [["Y", "2c", 0.25, 0.25, 0.2463], ["Ir", "2a", 0.75, 0.25, 0], ["Ir", "2c", 0.25, 0.25, 0.6478], ["Ga", "2b", 0.75, 0.25, 0.5], ["Si", "2c", 0.25, 0.25, 0.8753]]}}, "notes_on_the_results": {"notes": ["No lower state came from starting with parallel or opposed spins."]}, "run_times": {"relaxation_and_ground_state": ["The learned potential PET-MAD, first guess at the structure, which DFT may not use (10 atoms): 12 s on 4 vCPUs (Intel Xeon).", "Our DFT code, r²SCAN single point, 10 runs: from 9 s (10 atoms, 196 k-points, light settings) to 41 s (20 atoms, 98 k-points, spin-polarised, light settings) on 4 vCPUs (AMD EPYC), summing to 2.9 min.", "Our DFT code, r²SCAN single point, 2 runs (20 atoms, 108 k-points, spin-polarised, light settings): 15 to 20 s each on 16 vCPUs (AMD EPYC).", "Our DFT code, r²SCAN relaxation, 2 runs (10 atoms, 5 steps): 8 s (256 k-points) and 11 s (576 k-points) on 16 vCPUs (AMD EPYC).", "Our DFT code, r²SCAN single point with band energies (10 atoms, 256 k-points, bands at 148 k-points): 9 s on 16 vCPUs (AMD EPYC).", "Our DFT code, r²SCAN single point with density of states (10 atoms, 147 k-points, 1,176-point k-mesh for the density of states): 15 s on 4 vCPUs (AMD EPYC).", "Our DFT code, r²SCAN+SOC single point with density of states (10 atoms, 147 k-points, 1,176-point k-mesh for the density of states): 23 s on 16 vCPUs (AMD EPYC).", "Together these used 36 vCPU-minutes."]}}